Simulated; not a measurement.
{"material": "amorphous Hf₄₆La₃₄Al₂₀ oxynitride with 12% N", "family": "amorphous high-κ oxides", "design": {"base": "Hf", "second": "La", "second_percent": 34, "third": "Al", "third_percent": 20, "fourth": null, "fourth_percent": 0, "nitrogen": 12}, "nominal_atomic_percent": {"Al": 7.6, "Hf": 17.48, "La": 12.92, "N": 7.44, "O": 54.57}, "method": "One cell of this glass, which learned potentials quenched from the melt and DFT then relaxed. One cell's values scatter about the glass's. Springs kept the hot anions from pairing. So fast a quench leaves more disorder than a real glass has, and the composition may really crystallise or unmix. VASP then calculated the cells in r²SCAN+rVV10 at one k-point, without spin. A cell counts as relaxed if no force is over 0.15 eV/Å. A learned potential proposes how the ions follow a strain or a field, and directions in which it slides are pinned. That can leave one cell's modulus a fifth too high. The moduli are Voigt's averages, an upper bound. Neighbours are counted within 1.32 times the cation's usual distance to its three nearest anions, and their means are over the cations. The mean bond length averages each kind of bond's median. The formation energy is from the elements' crystals and molecules, whose runs had their own cutoff and k-meshes, with no correction. The electrons' responses are plain r²SCAN's. The spectrum is of independent electrons on a finer mesh, with the empty bands raised by HSE06's shift. Tauc's line is fitted where α is 30,000 to 200,000 per cm, and no gap is given where it ends well below the cells' lowest transitions. The index is at 633 nm, from ε∞ in a finite field, with that spectrum's dispersion.", "check_against_measurements": {"summary": "Against measurements on dense films and bulk glasses of oxides and oxynitrides, this method's mean error, and its root-mean-square error in a change, were: density 1% low and 5% (45 cases); Young's modulus 18% low and 21% (29 cases); index 1% high and 3% (34 cases); dielectric constant κ 3% low and 37% (76 cases); Tauc gap 13% low and 23% (31 cases, and 1 with no value). Over amorphous materials of all sorts, they were 1% high and 2% for 50 bond lengths, and 1% high and 13% for 53 coordination numbers. No formation energy or thermal conductivity was compared.", "properties": {"density": {"bar": "met", "least_change_taken_as_resolved": "12%"}, "Young's modulus": {"bar": "missed, with an error in a change of 21% (23% among films), against a bar of 11% and 64% for predicting no change", "least_change_taken_as_resolved": "26%"}, "refractive index": {"bar": "missed, with an error in a change of 4.1% among films, against a bar of 3.5% and 19% for predicting no change", "least_change_taken_as_resolved": "7%"}, "dielectric constant κ": {"bar": "missed, with an error in a change of 37% (45% among films), against a bar of 15% and 90% for predicting no change", "least_change_taken_as_resolved": "57%"}, "Tauc gap": {"bar": "missed, with an error in a change of 23%, against a bar of 9% and 39% for predicting no change", "least_change_taken_as_resolved": "26%"}, "mean bond length": {"bar": "missed, with an error in a change of 2.7% among films, against a bar of 2% and 22% for predicting no change", "least_change_taken_as_resolved": "4%"}, "mean coordination number": {"bar": "missed, with an error in a change of 13% (15% among films), against a bar of 10% and 69% for predicting no change", "least_change_taken_as_resolved": "17%"}}}, "known_limit": "In the comparison with measurements, five of nine films with much La or Zr had a calculated κ of 1.6 to 1.8 times the measured one, though two of LaLuO₃ had a third too little. So a rise in κ that comes from adding either may not be real.", "atoms_in_the_cell": {"Al": 8, "Hf": 17, "La": 13, "N": 7, "O": 55}, "density_g_per_cm3": 6.892, "mean_coordination": 5.605, "mean_bond_length_angstrom": 2.191, "formation_energy_ev_per_atom": -3.386, "static_dielectric_constant": 18.31, "refractive_index": 2.034, "tauc_gap_ev": 4.312, "electronic_dielectric_constant": 3.997, "hse06_gap_between_levels_at_gamma_ev": 4.283, "failures": ["It gave no elastic constants. They came out unstable, which this method's noise can cause."], "structure_from_the_learned_potential": {"cubic_cell_side_angstrom": 11.337, "positions_angstrom": {"Al": [[8.814, 5.349, 8.975], [0.627, 7.677, 6.049], [0.326, 5.299, 7.976], [8.785, 1.316, 4.266], [3.921, 1.675, 8.316], [5.418, 3.365, 11.315], [4.045, 1.844, 4.706], [3.276, 3.36, 2.316]], "Hf": [[9.933, 11.186, 0.212], [5.098, 4.398, 6.473], [0.67, 1.597, 3.708], [8.117, 4.653, 0.893], [3.395, 10.227, 2.6], [1.508, 2.272, 6.885], [10.221, 8.507, 8.937], [7.636, 6.667, 3.29], [2.197, 1.607, 0.391], [6.553, 3.728, 3.395], [1.718, 4.76, 4.786], [7.068, 0.689, 9.672], [0.894, 8.42, 0.771], [1.566, 0.047, 9.081], [2.865, 4.172, 9.894], [10.763, 2.782, 10.118], [4.419, 9.539, 11.033]], "La": [[0.294, 4.519, 1.643], [6.274, 11.3, 6.199], [5.674, 6.256, 9.863], [7.599, 8.787, 0.643], [2.126, 10.335, 5.613], [3.924, 6.798, 1.793], [4.496, 7.479, 5.372], [9.916, 9.702, 3.643], [7.667, 7.49, 6.86], [9.9, 0.107, 7.029], [9.464, 4.528, 5.326], [6.137, 0.656, 1.771], [2.458, 7.758, 8.921]], "N": [[2.854, 8.858, 1.065], [2.685, 0.59, 7.417], [1.715, 2.417, 2.165], [6.148, 4.287, 1.382], [8.403, 4.61, 3.016], [1.166, 3.444, 10.874], [6.314, 4.922, 5.01]], "O": [[3.474, 5.196, 5.673], [3.733, 3.189, 0.592], [0.451, 7.96, 10.242], [8.478, 11.055, 5.007], [9.191, 1.248, 10.21], [6.407, 1.944, 11.123], [4.226, 0.134, 4.358], [0.48, 0.71, 10.933], [8.417, 5.246, 7.301], [0.041, 9.183, 5.386], [8.167, 6.582, 1.195], [2.296, 8.11, 6.589], [5.076, 2.32, 6.044], [5.316, 9.925, 1.903], [0.279, 10.072, 8.323], [0.76, 6.757, 1.679], [7.837, 0.226, 7.89], [5.502, 1.026, 8.483], [0.62, 4.193, 6.611], [6.249, 10.526, 10.681], [5.931, 9.05, 6.212], [8.324, 11.074, 1.31], [7.717, 4.795, 10.199], [3.448, 5.918, 10.793], [8.732, 6.905, 4.931], [1.635, 11.132, 3.372], [2.678, 4.902, 2.924], [0.143, 3.686, 3.951], [4.599, 2.684, 3.243], [1.852, 5.465, 8.739], [10.94, 9.808, 1.415], [10.423, 4.533, 9.021], [9.389, 9.717, 10.383], [8.769, 7.118, 9.236], [4.576, 8.371, 9.378], [2.416, 2.568, 4.977], [0.512, 0.924, 5.691], [8.166, 8.58, 2.845], [3.24, 8.743, 3.933], [10.176, 0.962, 3.19], [2.709, 10.081, 9.955], [0.222, 1.751, 8.4], [9.199, 9.155, 7.39], [11.228, 7.001, 7.569], [5.684, 7.046, 3.322], [7.244, 1.814, 3.584], [5.423, 6.099, 7.541], [9.837, 3.59, 0.41], [4.947, 3.966, 9.728], [2.999, 1.627, 9.849], [3.626, 0.306, 1.015], [5.484, 7.818, 0.333], [9.23, 2.264, 5.646], [3.171, 3.258, 7.858], [0.658, 6.373, 4.905]]}}, "structure_relaxed_by_dft": {"cubic_cell_side_angstrom": 11.328, "positions_angstrom": {"Al": [[8.812, 5.355, 8.991], [0.598, 7.645, 6.033], [0.323, 5.289, 7.976], [8.779, 1.35, 4.258], [3.931, 1.663, 8.214], [5.432, 3.37, 11.263], [4.026, 1.846, 4.732], [3.309, 3.354, 2.291]], "Hf": [[9.932, 11.214, 0.212], [4.989, 4.36, 6.63], [0.679, 1.598, 3.682], [8.103, 4.628, 0.906], [3.43, 10.22, 2.629], [1.472, 2.262, 6.866], [10.228, 8.501, 8.94], [7.684, 6.715, 3.227], [2.229, 1.596, 0.358], [6.504, 3.762, 3.443], [1.713, 4.738, 4.771], [7.064, 0.682, 9.656], [0.926, 8.439, 0.755], [1.553, 0.056, 9.081], [2.873, 4.15, 9.865], [10.747, 2.78, 10.109], [4.406, 9.577, 11.041]], "La": [[0.336, 4.519, 1.622], [6.261, 11.274, 6.192], [5.697, 6.278, 9.879], [7.619, 8.812, 0.588], [2.111, 10.3, 5.608], [3.924, 6.786, 1.765], [4.497, 7.398, 5.372], [9.937, 9.745, 3.627], [7.67, 7.503, 6.872], [9.893, 0.107, 7.028], [9.457, 4.554, 5.334], [6.143, 0.693, 1.766], [2.477, 7.739, 8.894]], "N": [[2.888, 8.852, 1.089], [2.645, 0.581, 7.391], [1.748, 2.411, 2.142], [6.117, 4.275, 1.374], [8.362, 4.646, 3.035], [1.177, 3.432, 10.851], [6.21, 4.786, 5.141]], "O": [[3.411, 5.185, 5.739], [3.75, 3.171, 0.564], [0.469, 7.955, 10.227], [8.481, 11.076, 4.994], [9.183, 1.256, 10.174], [6.431, 1.955, 11.092], [4.217, 0.135, 4.373], [0.478, 0.732, 10.924], [8.421, 5.274, 7.313], [0.023, 9.163, 5.376], [8.167, 6.573, 1.131], [2.271, 8.076, 6.564], [4.943, 2.234, 6.181], [5.348, 9.945, 1.943], [0.289, 10.055, 8.31], [0.817, 6.771, 1.666], [7.829, 0.228, 7.868], [5.483, 0.968, 8.496], [0.6, 4.179, 6.612], [6.25, 10.52, 10.682], [5.925, 9.022, 6.186], [8.314, 11.103, 1.298], [7.714, 4.76, 10.194], [3.48, 5.899, 10.785], [8.701, 6.921, 4.92], [1.642, 11.11, 3.364], [2.711, 4.889, 2.928], [0.137, 3.667, 3.916], [4.6, 2.67, 3.265], [1.845, 5.455, 8.745], [10.939, 9.809, 1.391], [10.415, 4.536, 9.03], [9.398, 9.739, 10.359], [8.747, 7.127, 9.269], [4.564, 8.401, 9.391], [2.389, 2.564, 4.956], [0.486, 0.929, 5.661], [8.24, 8.597, 2.773], [3.271, 8.729, 3.949], [10.161, 0.99, 3.165], [2.658, 10.067, 9.992], [0.201, 1.742, 8.383], [9.191, 9.143, 7.394], [11.205, 6.981, 7.56], [5.72, 6.947, 3.324], [7.216, 1.844, 3.617], [5.349, 6.133, 7.576], [9.836, 3.565, 0.43], [4.971, 3.956, 9.659], [3.012, 1.642, 9.792], [3.655, 0.27, 0.977], [5.494, 7.851, 0.341], [9.236, 2.295, 5.636], [3.149, 3.268, 7.829], [0.617, 6.333, 4.895]]}}, "run_times": ["melt and quench on the learned potential PET-MAD-S 1.6 (with VASP's single points, to correct its pressure), 6 runs (100 atoms): 7,137 to 9,161 s each on 4 vCPUs (AMD EPYC).", "r²SCAN+rVV10 relaxation in VASP, 6 runs (100 atoms): 423 to 1,418 s each on 16 vCPUs (AMD EPYC, Intel Xeon).", "r²SCAN response to a field in VASP, 4 runs (100 atoms): 1,482 to 2,861 s each on 16 vCPUs (AMD EPYC, Intel Xeon).", "r²SCAN+rVV10 force constants in VASP, 4 runs (100 atoms): 850 to 1,511 s each on 16 vCPUs (AMD EPYC).", "r²SCAN+rVV10 elastic constants in VASP, with no result: 3,236 s on 16 vCPUs (Intel Xeon).", "HSE06 levels in VASP, 4 runs (100 atoms): 376 to 821 s each on 16 vCPUs (AMD EPYC, Intel Xeon).", "r²SCAN optical spectrum in VASP, 4 runs (100 atoms): 814 to 1,515 s each on 16 vCPUs (AMD EPYC).", "r²SCAN+rVV10 elastic constants in VASP, 5 runs (100 atoms): 1,217 to 1,998 s each on 16 vCPUs (AMD EPYC, Intel Xeon)."]}